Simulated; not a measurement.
{"formula": "Sn3PoS8", "space_group": "R-3m", "property": "spin–orbit splittings at the band edges", "method": {"name": "r²SCAN with spin–orbit coupling", "program": "dft", "known_error": "In our tests on 11 semiconductors with no atom heavier than tellurium, r²SCAN's split-off energies were typically 5% under the measured ones (in Carrier and Wei, arXiv:cond-mat/0403409), while its gaps are usually too narrow, and its spin splittings have had only one test against measurement (Sakano et al., arXiv:1205.3005)."}, "notes": ["The bands, and so the gap, were made self-consistent with spin–orbit coupling, with no atom moved.", "The crystal has an inversion, which with time reversal keeps every level twofold, so no band's spins are split.", "Coordinates of k are in the reciprocal axes of the conventional cell.", "The remaining notes are on the crystal's structure and ground state.", "Nearly all the compounds of Po from which the hull is built are copies of like elements' compounds, so a missing competing phase is likelier than usual."], "caution": "The crystal's structure or ground state is in some doubt; see the notes after the results.", "values": {"r²SCAN_gap_without_the_coupling_eV": 1.0, "r²SCAN_gap_with_the_coupling_eV": 0.97, "valence_top_at": "near k = (0.29, 0.42, 0.5)", "conduction_bottom_at": "Γ", "valence_spin_splitting_meV": 0, "valence_spin_splitting_coefficient_α_eV_Å": 0, "conduction_spin_splitting_meV": 0, "conduction_spin_splitting_coefficient_α_eV_Å": 0}, "structure": {"cell": {"a": 7.46, "c": 18.07}, "sites": [["Sn", "9d", 0.5, 0, 0.5], ["Po", "3b", 0, 0, 0.5], ["S", "6c", 0, 0, 0.2468], ["S", "18h", 0.1583, 0.8417, 0.0838]], "relaxed_in": "r²SCAN+rVV10", "starting_structure": "a guess, made by putting other elements into another crystal's structure, with its cell estimated from like compounds, by learned potentials and a fit to DFT's volumes"}, "ground_state": {"method": "r²SCAN+rVV10", "program": "dft", "energy_above_hull_meV_per_atom": 10, "magnetic_order": "none"}, "notes_on_the_results": {"notes": ["Without the coupling, neither edge is a threefold level that lies clear of the other bands, so no split-off energy is given.", "The remaining notes are on the crystal's structure and ground state.", "The crystal's relaxation began in space group C2/m with 12 atoms in the primitive cell, and ended within 0.03 Å of the higher symmetry of space group R-3m.", "Spin–orbit coupling narrows the gap in r²SCAN+rVV10 little, if at all. In our tests on such compounds of Pb, Bi or Po, that gap was typically 20 to 30% narrower than HSE06's, which may itself be too wide."]}, "run_times": {"this_property": ["r²SCAN single point, 2 runs (12 atoms): 15 s (3×3×3 k-mesh) and 48 s (5×5×5 k-mesh) on 4 vCPUs (Intel Xeon).", "r²SCAN single point with band energies (12 atoms, 3×3×3 k-mesh, bands at 78 k-points): 14 s on 16 vCPUs (Intel Xeon).", "r²SCAN single point with band energies, 2 runs (12 atoms, 3×3×3 k-mesh): 21 s (bands at 29 k-points) and 26 s (bands at 15 k-points) on 4 vCPUs (Intel Xeon).", "r²SCAN+SOC single point with band energies (12 atoms, 3×3×3 k-mesh, with a search for the band edges over many further k-points): 7.3 min on 16 vCPUs (Intel Xeon).", "Together these used 2.1 vCPU-hours."]}}